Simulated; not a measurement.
{"material": "amorphous SiO₂/largely crystalline HfO₂ with an oxide layer of 75% U and 25% Al", "family": "dipole layers between amorphous silica and largely crystalline hafnia", "design": {"dopant": "U", "codopant": "Al", "share": 25}, "added_cations_1e14_per_cm2": {"Al": 1.81, "U": 5.44}, "method": "Learned potentials made this structure. NEP89 quenched the two films, and PET-MAD relaxed them, and then, with every mass set to 25 u, melted the middle of the stack at 5000 K, held it at 3200 K for 4.5 ps, cooled it to 1400 K in 9 ps and then to 100 K, and relaxed it. r²SCAN at 500 eV (PAW, Γ point, dipole correction) then relaxed it for up to 12 steps, towards 0.12 eV/Å. Atoms tagged 0 stayed where the potentials put them, and those tagged 2 moved as one body. The undoped stacks' and crystalline oxides' values were calculated beforehand in the DFT code, with the same PAW files. A threshold shift is the vacuum step of a blank, which is the same stack with a layer of HfO₂, less this stack's.", "check_against_measurements": "This method missed its check: for six elements, differences between mean shifts were 0.32 V off, where 0.25 was allowed and predicting no change gives 0.44. That supports a large change's direction, and not its size. The other quantities are unchecked. Measured with Al alone, in other stacks: +40 mV for each 10¹⁴/cm² (Suarez-Segovia et al., IEEE Electron Device Letters), and +0.12 V for 0.56 nm of its oxide (Zheng et al., IEEE Transactions on Electron Devices, 2022). No measured shift was compared for U.", "limits": "There is no silicon channel, gate metal or fixed charge, and the layer was put at the interface by hand. The potentials have no explicit long-range electrostatics. PET-MAD's energies favour large dipoles more than r²SCAN's do, so it probably exaggerates differences between layers. The slab's free faces can set its gap. The melt's height is fixed by an assumed volume for each oxide, which the added thickness mostly repeats.", "note": "This is one small glass. Its step scatters from glass to glass by 0.6 to 1.2 V, depending on the layer, so only the mean of many is a prediction. A state's shares are as the DFT code divides it among the atoms, and another division would give other shares.", "zero_of_the_shifts": "The blank only adds HfO₂ to HfO₂, which should shift nothing, yet its vacuum step lies 0.26 ± 0.05 V from that of the stack with no layer, for an unknown cause. So the zero of these shifts is unsure by about that much, and those from the blank were mostly more negative than the measured ones. This layer's mean shift is negative from the blank and positive from the stack with no layer, so the calculation doesn't show which way it moves a threshold.", "threshold_shift_of_all_cells_V": {"mean": -0.113, "standard_error": 0.063, "cells": 118, "mean_from_the_stack_with_no_layer": 0.161}, "r2SCAN": {"vacuum_step_hafnia_less_silica_eV": -0.97, "slab_gap_eV": 1.237, "highest_filled_state_shares": {"O": 0.95, "Si": 0.0, "Hf": 0.04, "U": 0.0, "Al": 0.0}, "lowest_empty_state_shares": {"O": 0.08, "Si": 0.0, "Hf": 0.0, "U": 0.92, "Al": 0.0}, "threshold_shift_V": -0.523, "largest_force_left_eV_per_angstrom": 1.147, "dopants": {"Al": {"effective_coordination_number": 3.99, "oxygen_bond_angstrom": 1.79, "share_of_its_oxygens_on_Si": 0.0, "share_of_its_oxygens_on_Hf": 0.75}, "U": {"effective_coordination_number": 4.67, "oxygen_bond_angstrom": 2.036, "share_of_its_oxygens_on_Si": 0.04, "share_of_its_oxygens_on_Hf": 0.7}}, "Si_O_Si_bridges": 45, "oxygens_on_one_Si": 6, "O_O_bonds": 0}, "HSE06_on_that_structure": {"vacuum_step_hafnia_less_silica_eV": -1.008, "slab_gap_eV": 2.628}, "structure_from_the_learned_potentials": {"cell_angstrom": [10.5, 10.5, 30.0], "elements": "O Si Si O O Si Si O O Si O O Si O O O O O Si O O O O O O O O O Si O O Si O O O Si Si O O O Si O O O Si O O Si O O Si Si Si O Si O O O O Si O O Si Si Si O Si Si O O O O Hf Hf O Hf Hf O O O Hf Hf O O O O O O O O O O Hf O O O Hf Hf Hf O O O O O O Hf O Hf O O O O O O O O O Hf Hf Hf O O O Hf O O O Hf O O Hf Hf Hf O O Hf O O Hf O O Hf O Hf O O U O O O U U O O O O U O Al O U O O O O O O U O O Al O O", "tags": "10001011111010010011000010101010111011110000100001011100011010100010011012111211221212221212222112122111222112121122222121111112121121222211112211111111111111111111111111111", "positions_angstrom": [[10.06, 0.087, 9.999], [2.773, 7.508, 6.109], [5.548, 6.995, 6.913], [3.584, 1.217, 7.854], [2.64, 0.903, 10.319], [3.217, 6.475, 8.619], [0.138, 4.836, 10.49], [3.019, 2.701, 12.141], [4.791, 10.086, 9.778], [5.857, 8.248, 12.694], [8.327, 2.551, 9.08], [2.497, 7.604, 7.708], [2.158, 1.359, 11.809], [8.548, 8.969, 5.951], [0.393, 4.509, 6.688], [10.007, 8.016, 12.423], [6.854, 7.806, 7.425], [10.115, 5.268, 9.051], [3.968, 0.923, 9.386], [4.845, 7.062, 12.244], [9.142, 8.653, 8.521], [6.147, 5.694, 6.152], [2.276, 0.732, 5.722], [8.913, 0.657, 7.488], [1.49, 3.941, 10.472], [10.33, 0.14, 5.344], [0.584, 1.671, 11.765], [8.212, 4.478, 7.395], [9.728, 0.839, 11.436], [4.796, 1.503, 5.572], [9.31, 4.183, 11.116], [2.027, 4.667, 6.641], [3.099, 6.8, 10.177], [4.13, 0.381, 15.255], [5.05, 2.059, 9.78], [0.05, 9.358, 8.942], [5.414, 3.607, 9.598], [5.946, 0.739, 12.021], [6.48, 8.811, 11.31], [2.205, 7.86, 12.292], [6.69, 4.342, 6.852], [7.545, 0.778, 5.228], [4.416, 7.71, 5.957], [2.776, 3.269, 6.232], [6.126, 10.276, 10.731], [5.593, 3.934, 7.994], [2.401, 5.958, 5.674], [9.656, 5.201, 7.503], [9.346, 6.672, 6.892], [9.329, 10.497, 12.736], [8.824, 0.057, 5.956], [2.9, 4.059, 11.281], [0.744, 7.69, 11.483], [0.826, 8.404, 10.015], [1.202, 10.078, 6.049], [2.55, 5.073, 8.13], [4.798, 6.534, 8.273], [0.581, 6.114, 11.3], [4.128, 4.335, 10.242], [6.364, 1.635, 5.985], [6.724, 3.897, 10.532], [6.475, 1.238, 7.567], [8.181, 3.169, 10.581], [3.366, 1.736, 6.338], [7.773, 1.135, 8.55], [0.888, 9.844, 7.64], [3.342, 6.78, 11.782], [8.456, 7.984, 7.217], [6.737, 3.186, 5.74], [2.988, 5.288, 12.324], [7.343, 0.157, 9.735], [1.851, 8.677, 5.456], [2.085, 6.095, 20.085], [4.507, 2.201, 24.346], [2.84, 3.327, 16.92], [7.88, 0.525, 20.22], [1.018, 9.078, 20.657], [2.756, 1.052, 24.77], [7.744, 6.211, 17.645], [2.461, 5.366, 15.433], [2.754, 10.118, 23.243], [6.259, 10.117, 23.241], [0.844, 1.781, 18.703], [4.507, 3.454, 22.765], [0.628, 9.009, 14.754], [6.259, 8.744, 24.711], [9.757, 8.743, 24.723], [8.018, 8.706, 22.76], [0.342, 7.141, 20.235], [2.754, 6.305, 24.772], [7.62, 0.492, 18.321], [4.507, 0.729, 22.956], [9.754, 4.863, 23.247], [8.006, 5.982, 22.952], [6.258, 1.052, 24.77], [9.926, 4.54, 21.15], [9.252, 6.739, 19.017], [4.506, 7.451, 24.343], [4.518, 8.843, 20.53], [0.998, 8.705, 22.76], [8.009, 3.456, 22.763], [4.342, 1.176, 18.221], [6.133, 4.57, 21.135], [1.158, 9.516, 18.679], [1.006, 0.733, 22.954], [2.753, 4.865, 23.25], [4.505, 5.979, 22.957], [4.725, 3.068, 20.639], [2.779, 2.265, 20.232], [6.258, 3.493, 24.718], [6.59, 2.119, 20.575], [8.009, 0.732, 22.951], [5.326, 7.13, 20.027], [5.146, 6.432, 17.328], [1.005, 3.454, 22.767], [2.752, 8.745, 24.711], [6.256, 6.304, 24.77], [8.009, 2.199, 24.345], [6.256, 4.866, 23.247], [9.089, 8.946, 13.846], [4.508, 8.704, 22.76], [4.927, 9.28, 13.535], [2.688, 4.603, 21.18], [0.744, 3.053, 20.574], [6.051, 4.064, 16.653], [10.204, 4.215, 16.466], [2.728, 10.132, 21.07], [8.008, 7.451, 24.343], [9.755, 10.026, 21.057], [9.752, 3.491, 24.721], [5.719, 0.723, 14.014], [8.05, 3.787, 20.645], [1.003, 7.452, 24.344], [4.691, 4.202, 19.096], [9.753, 6.3, 24.772], [9.757, 10.113, 23.245], [9.756, 1.048, 24.772], [1.004, 5.98, 22.956], [6.107, 5.644, 19.063], [7.845, 5.536, 15.172], [7.286, 0.07, 15.001], [8.135, 4.064, 16.743], [2.756, 3.494, 24.722], [1.006, 2.198, 24.349], [1.866, 0.132, 16.465], [8.049, 2.33, 16.061], [2.554, 1.113, 18.322], [0.905, 4.517, 19.045], [6.018, 8.532, 16.253], [8.841, 8.195, 15.747], [10.452, 8.968, 16.995], [2.697, 9.65, 14.745], [9.083, 8.608, 18.563], [3.068, 8.199, 16.049], [8.466, 1.874, 11.478], [7.918, 5.939, 20.163], [4.441, 4.206, 15.565], [9.641, 0.14, 16.57], [7.935, 0.707, 16.584], [0.184, 6.876, 17.372], [6.849, 7.015, 15.773], [9.368, 2.141, 20.497], [6.252, 9.962, 21.002], [2.773, 7.691, 20.875], [2.411, 0.318, 13.025], [5.187, 5.752, 14.693], [7.825, 3.83, 18.674], [1.422, 4.949, 17.035], [5.129, 2.674, 14.426], [3.959, 9.032, 18.628], [3.886, 7.653, 17.566], [2.713, 6.348, 18.178], [7.194, 7.909, 13.589]]}, "structure_after_r2SCAN": {"cell_angstrom": [10.5, 10.5, 30.0], "elements": "O Si Si O O Si Si O O Si O O Si O O O O O Si O O O O O O O O O Si O O Si O O O Si Si O O O Si O O O Si O O Si O O Si Si Si O Si O O O O Si O O Si Si Si O Si Si O O O O Hf Hf O Hf Hf O O O Hf Hf O O O O O O O O O O Hf O O O Hf Hf Hf O O O O O O Hf O Hf O O O O O O O O O Hf Hf Hf O O O Hf O O O Hf O O Hf Hf Hf O O Hf O O Hf O O Hf O Hf O O U O O O U U O O O O U O Al O U O O O O O O U O O Al O O", "tags": "10001011111010010011000010101010111011110000100001011100011010100010011012111211221212221212222112122111222112121122222121111112121121222211112211111111111111111111111111111", "positions_angstrom": [[10.088, 0.046, 10.038], [2.773, 7.508, 6.109], [5.548, 6.995, 6.913], [3.584, 1.217, 7.854], [2.688, 0.83, 10.324], [3.217, 6.475, 8.619], [0.128, 4.782, 10.474], [3.023, 2.634, 12.148], [4.814, 10.016, 9.686], [5.905, 7.96, 12.469], [8.334, 2.531, 9.108], [2.497, 7.604, 7.708], [2.205, 1.263, 11.815], [8.548, 8.969, 5.951], [0.393, 4.509, 6.688], [9.88, 8.026, 12.109], [6.854, 7.806, 7.425], [10.115, 5.268, 9.051], [3.999, 0.876, 9.364], [4.828, 6.814, 12.117], [9.142, 8.653, 8.521], [6.147, 5.694, 6.152], [2.276, 0.732, 5.722], [8.913, 0.657, 7.488], [1.455, 3.843, 10.443], [10.33, 0.14, 5.344], [0.636, 1.581, 11.814], [8.212, 4.478, 7.395], [9.765, 0.768, 11.493], [4.796, 1.503, 5.572], [9.302, 4.146, 11.118], [2.027, 4.667, 6.641], [3.049, 6.76, 10.163], [4.254, -0.113, 15.2], [5.078, 2.003, 9.788], [0.05, 9.358, 8.942], [5.414, 3.562, 9.597], [6.024, 0.501, 11.981], [6.476, 8.597, 11.098], [2.174, 7.787, 12.264], [6.69, 4.342, 6.852], [7.545, 0.778, 5.228], [4.416, 7.71, 5.957], [2.776, 3.269, 6.232], [6.156, 10.112, 10.632], [5.593, 3.934, 7.994], [2.401, 5.958, 5.674], [9.656, 5.201, 7.503], [9.346, 6.672, 6.892], [9.411, 10.438, 12.817], [8.824, 0.057, 5.956], [2.867, 3.968, 11.248], [0.726, 7.638, 11.372], [0.884, 8.357, 9.924], [1.202, 10.078, 6.049], [2.55, 5.073, 8.13], [4.798, 6.534, 8.273], [0.602, 6.047, 11.291], [4.101, 4.262, 10.226], [6.364, 1.635, 5.985], [6.712, 3.835, 10.557], [6.475, 1.238, 7.567], [8.174, 3.114, 10.62], [3.366, 1.736, 6.338], [7.773, 1.135, 8.55], [0.888, 9.844, 7.64], [3.284, 6.664, 11.749], [8.456, 7.984, 7.217], [6.737, 3.186, 5.74], [2.894, 5.194, 12.29], [7.376, 0.101, 9.7], [1.851, 8.677, 5.456], [2.178, 5.224, 19.455], [4.223, 1.375, 23.852], [2.914, 2.724, 16.291], [7.66, -0.301, 19.891], [0.656, 8.03, 20.173], [2.472, 0.227, 24.276], [7.568, 5.471, 17.183], [2.285, 4.727, 14.986], [2.47, 9.292, 22.749], [5.975, 9.291, 22.747], [0.621, 0.8, 18.511], [4.223, 2.628, 22.27], [0.596, 8.495, 14.571], [5.975, 7.918, 24.217], [9.473, 7.917, 24.228], [7.734, 7.88, 22.266], [0.302, 6.093, 19.662], [2.47, 5.479, 24.278], [7.51, -0.473, 18.002], [4.223, -0.097, 22.461], [9.47, 4.037, 22.753], [7.722, 5.156, 22.458], [5.974, 0.226, 24.275], [9.605, 3.811, 20.608], [9.147, 5.347, 18.659], [4.222, 6.626, 23.849], [4.248, 8.039, 20.106], [0.714, 7.88, 22.266], [7.725, 2.63, 22.268], [4.182, 0.722, 18.567], [5.841, 3.731, 20.586], [1.032, 8.607, 18.246], [0.722, -0.093, 22.46], [2.469, 4.039, 22.756], [4.221, 5.153, 22.462], [4.371, 2.289, 20.093], [2.401, 1.426, 20.111], [5.974, 2.668, 24.223], [6.385, 1.367, 19.998], [7.725, -0.094, 22.457], [4.829, 6.402, 19.188], [4.875, 5.68, 16.663], [0.721, 2.628, 22.273], [2.468, 7.919, 24.217], [5.972, 5.478, 24.276], [7.725, 1.373, 23.851], [5.972, 4.04, 22.752], [9.045, 8.735, 13.716], [4.224, 7.878, 22.266], [5.004, 8.99, 13.346], [2.465, 3.773, 20.726], [0.457, 2.255, 20.116], [6.002, 3.449, 16.669], [10.136, 3.027, 15.84], [2.419, 9.283, 20.498], [7.724, 6.626, 23.848], [9.475, 9.118, 20.565], [9.468, 2.665, 24.227], [5.865, 0.307, 13.95], [7.746, 2.938, 20.175], [0.719, 6.626, 23.85], [4.12, 3.678, 18.711], [9.469, 5.474, 24.278], [9.473, 9.288, 22.751], [9.472, 0.222, 24.278], [0.72, 5.154, 22.462], [5.807, 4.875, 18.454], [7.873, 4.695, 14.739], [7.444, -0.738, 14.659], [8.069, 3.251, 16.258], [2.472, 2.668, 24.228], [0.722, 1.373, 23.855], [1.954, -0.39, 16.251], [7.574, 1.467, 15.83], [2.388, 0.029, 18.376], [0.829, 3.678, 18.539], [6.158, 7.773, 15.896], [8.904, 7.333, 15.298], [10.37, 7.912, 16.617], [2.722, 9.307, 14.576], [9.178, 7.405, 18.108], [3.082, 7.662, 15.623], [8.507, 1.812, 11.504], [7.5, 5.155, 19.651], [4.39, 3.75, 15.296], [9.55, -0.81, 16.27], [7.907, -0.158, 16.331], [-0.181, 5.604, 16.744], [6.918, 6.265, 15.293], [9.083, 1.312, 20.155], [5.951, 9.14, 20.558], [2.531, 6.87, 20.437], [2.497, 0.186, 12.998], [5.281, 4.984, 14.193], [8.471, 3.286, 18.204], [1.201, 4.076, 16.436], [5.153, 2.218, 14.28], [3.722, 8.486, 18.166], [3.736, 6.978, 17.156], [2.414, 5.74, 17.503], [7.224, 7.44, 13.276]]}, "run_times": ["melt and quench of 2 cells with the learned potential PET-MAD, 64 runs (173 atoms): 2,999 to 6,741 s each on 4 vCPUs (AMD EPYC, Intel Xeon).", "r²SCAN relaxation, 126 runs (173 atoms): 633 to 6,068 s each on 16 vCPUs (AMD EPYC, Intel Xeon).", "HSE06 single point, 4 runs (173 atoms): 687 to 966 s each on 16 vCPUs (AMD EPYC, Intel Xeon)."]}